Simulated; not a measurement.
{"material": "Ir₂Si on Ga₂AsP(110)", "family": "metallic compounds on III–V and II–VI semiconductors", "design": {"semiconductor": "Ga2AsP", "face": "(110)", "contact": "Ir2Si"}, "name": "Ir₂Si on Ga₂AsP(110)", "semiconductor": "Ga2AsP", "semiconductor_face": "(110)", "contact": "Ir2Si", "contact_structure": "Co₂Si type", "contact_space_group": "Pnma", "spin": "none, so any magnetic order is left out", "terminating_element": null, "segregated_element": null, "method": "Periodic cells of alternating semiconductor and contact, each with two interfaces and its own orientation of the contact, which takes the strain. The learned potential PET-MAD chose each cell's endings and arrangement. Our DFT code then relaxed all but the semiconductor's middle in r²SCAN (PAW, 480 eV). A barrier joins r²SCAN's Fermi level to the bulk's HSE06 band edges through the electrostatic potential in that middle, with spin–orbit coupling in the valence edge. It and the interface energy are means of the cell's two interfaces. The interface energy is against the bulk semiconductor and the strained contact, whose strain energy is the learned potential's, at the chemical potentials given, which are in the middle of any range that is left free, and against the pure element for any added atoms. That with no reservoir has each cell at the potentials that favour it least, of those that the two crystals allow with the difference between the two mixed elements held as given. A relaxation has settled once its forces are under 0.12 eV/Å and the next step promises under 0.03 eV, or once they are under 0.35 eV/Å and two steps have gained under 0.03 eV.", "check_against_measurements": {"summary": "This method failed its comparison with measurements on such contacts. Against 47 published barriers of cleanly laid contacts on III–V crystals, nearly all pure metals and two on an antimony-covered face, it was 0.30 eV off (root mean square), and 0.19 eV too low on average. The difference between two contacts on one crystal was 0.22 eV off, which is worse than the 0.17 eV of predicting none, though the difference between two semiconductors under one metal did beat that. These compounds, the ordered alloys and interface energies are unchecked. So these values are this method's, and aren't known to be a real contact's.", "properties": {}}, "notes": ["arsenic's chemical potential is against its layers as r²SCAN relaxed them, which lie much further apart than in grey arsenic", "every interface is clean and at 0 K; the search lets the outer 3 to 4 Å of each crystal mix, which for a reactive metal can take up most or all of the contact, as that may be only 11 Å thick", "the search is short and can miss the lowest arrangement, and the barriers have no image lowering or band bending", "the k-mesh is shifted to leave out the zone's centre, so states at a band's very edge aren't sampled; a negative barrier means that the Fermi level lies in the band, and its size is rough", "VASP supplied the band edges' small steps from the k-mesh to the true extrema, and the spin–orbit shift", "the two mixed elements' chemical potentials differ as the energies of formation of GaAs and GaP do, or as nearly as the contact allows", "Ga₂AsP is an ordered crystal, which stands for the alloy with equal parts"], "electron_barrier_eV": 0.76, "hole_barrier_eV": 1.05, "hse06_band_gap_eV": 1.81, "interface_energy_J_per_m2": 0.64, "interface_energy_with_no_reservoir_J_per_m2": 0.8, "values_are": "means over the cells", "cells_without_a_result": 0, "barrier_standard_error_eV": 0.1, "barrier_standard_error_is": "from the 0.14 eV by which such a contact's cells usually scatter", "chemical_potentials_against_the_elements_eV": {"Ga": -0.44, "As": -0.44, "P": -0.59, "Ir": -0.37, "Si": -0.74}, "cells": [{"contact_face": "(001)", "contact_strains_percent": [5.3, -1.3], "area_angstrom2": 43.7, "formula": "As14Ga30Ir28P16Si16", "electron_barrier_eV": 0.71, "hole_barrier_eV": 1.1, "interface_energy_J_per_m2": 0.49, "rough_electron_barriers_at_the_semiconductors_upper_and_lower_faces_from_the_field_in_its_middle_eV": [0.78, 0.63], "k_mesh": [4, 4, 1], "largest_force_eV_per_angstrom": 0.091, "relaxation_settled": true, "thickest_mixed_layer_angstrom": 0.0, "contact_atoms": 44, "contact_atoms_over_3.6_angstrom_from_the_semiconductors": 28, "structure_from_the_learned_potential": {"lattice_angstrom": [[3.93, 5.561, 0.0], [-3.93, 5.561, 0.0], [-0.04, -3.136, 43.335]], "species": ["Ir", "Ir", "Ir", "Ir", "Si", "Si", "Ir", "Ir", "Si", "Si", "Ir", "Ir", "Ga", "Ga", "P", "P", "As", "Ga", "Ga", "As", "P", "P", "Ga", "Ga", "Ga", "Ga", "As", "As", "Ga", "P", "Ga", "P", "As", "Ga", "As", "Ga", "Ga", "P", "Ga", "P", "As", "Ga", "As", "Ga", "Ga", "P", "Ga", "P", "As", "Ga", "As", "Ga", "Ga", "P", "Ga", "P", "As", "As", "Ga", "Ga", "Ga", "Ga", "P", "P", "Ga", "Ga", "As", "As", "P", "P", "Ga", "Ga", "Si", "Si", "Ir", "Ir", "Ir", "Ir", "Si", "Si", "Ir", "Ir", "Ir", "Ir", "Si", "Si", "Ir", "Ir", "Ir", "Ir", "Si", "Si", "Ir", "Ir", "Ir", "Ir", "Si", "Si", "Ir", "Ir", "Ir", "Ir", "Si", "Si"], "cartesian_positions_angstrom": [[-2.035, 5.118, -18.274], [2.065, 5.118, -18.273], [-2.011, 7.821, -17.452], [2.042, 7.822, -17.452], [0.016, 0.776, -16.927], [0.017, 6.684, -16.772], [0.016, 4.266, -16.663], [0.015, 9.457, -16.397], [1.816, 3.426, -15.384], [-1.787, 3.427, -15.386], [-1.972, 5.815, -15.346], [2.001, 5.813, -15.347], [0.015, 10.38, -14.057], [0.014, 5.398, -13.967], [2.746, 7.428, -13.857], [-2.719, 7.428, -13.857], [0.013, 9.551, -11.815], [-2.068, 8.288, -11.728], [2.096, 8.29, -11.727], [0.014, 4.316, -11.752], [-2.006, 6.935, -9.809], [2.023, 6.934, -9.809], [0.009, 11.098, -9.859], [0.009, 5.692, -9.784], [-1.987, 8.296, -7.844], [2.002, 8.296, -7.844], [0.007, 9.69, -7.882], [0.007, 4.202, -7.862], [0.003, 0.029, -5.902], [-1.971, 6.945, -5.897], [0.003, 5.616, -5.88], [1.977, 6.945, -5.897], [0.0, 9.732, -3.931], [-1.965, 8.293, -3.931], [0.0, 4.171, -3.931], [1.965, 8.293, -3.931], [0.0, 0.049, -1.965], [-1.965, 6.951, -1.965], [0.0, 5.61, -1.965], [1.965, 6.951, -1.965], [0.0, 9.732, 0.0], [-1.965, 8.293, 0.0], [0.0, 4.171, 0.0], [1.965, 8.293, 0.0], [0.0, 0.049, 1.965], [-1.965, 6.951, 1.965], [0.0, 5.61, 1.965], [1.965, 6.951, 1.965], [0.0, 9.732, 3.931], [-1.965, 8.293, 3.931], [0.0, 4.171, 3.931], [1.965, 8.293, 3.931], [-0.005, 0.038, 5.899], [-1.97, 6.942, 5.89], [-0.005, 5.599, 5.899], [1.961, 6.942, 5.89], [-0.006, 4.161, 7.874], [-0.006, 9.722, 7.874], [-1.971, 8.291, 7.84], [1.959, 8.291, 7.84], [-0.011, 5.59, 9.845], [-0.011, 11.151, 9.845], [1.954, 6.925, 9.797], [-1.976, 6.925, 9.797], [-1.974, 8.298, 11.708], [1.957, 8.298, 11.708], [-0.01, 4.175, 11.842], [-0.01, 9.736, 11.842], [-1.995, 7.076, 13.772], [1.936, 7.076, 13.772], [-0.021, 11.066, 13.906], [-0.022, 5.504, 13.906], [1.944, 3.05, 15.398], [-1.986, 3.05, 15.398], [1.948, 5.398, 15.542], [-1.982, 5.398, 15.542], [-0.02, 3.703, 16.631], [-0.02, 9.264, 16.63], [-0.019, 0.578, 16.88], [-0.019, 6.14, 16.879], [-1.987, 7.494, 17.508], [1.944, 7.494, 17.508], [-1.987, 4.761, 18.295], [1.943, 4.761, 18.295], [-0.024, 3.415, 19.043], [-0.024, 8.971, 19.04], [-0.022, 0.968, 19.286], [-0.022, 6.526, 19.288], [-1.991, 8.308, 20.339], [1.944, 8.307, 20.339], [-1.986, 5.84, 20.583], [1.941, 5.84, 20.583], [-0.022, 4.48, 21.304], [-0.022, 10.05, 21.295], [-0.023, 1.702, 22.069], [-0.023, 7.27, 22.045], [1.93, 3.053, 22.792], [-1.978, 3.053, 22.792], [-1.99, 5.519, 23.023], [1.941, 5.518, 23.022], [-0.026, 3.748, 24.108], [-0.025, 9.33, 24.042], [-0.025, 0.648, 24.307], [-0.025, 6.207, 24.301]]}, "structure_relaxed_in_r2scan": {"lattice_angstrom": [[3.93, 5.561, 0.0], [-3.93, 5.561, 0.0], [-0.03, -3.122, 43.343]], "species": ["Ir", "Ir", "Ir", "Ir", "Si", "Si", "Ir", "Ir", "Si", "Si", "Ir", "Ir", "Ga", "Ga", "P", "P", "As", "Ga", "Ga", "As", "P", "P", "Ga", "Ga", "Ga", "Ga", "As", "As", "Ga", "P", "Ga", "P", "As", "Ga", "As", "Ga", "Ga", "P", "Ga", "P", "As", "Ga", "As", "Ga", "Ga", "P", "Ga", "P", "As", "Ga", "As", "Ga", "Ga", "P", "Ga", "P", "As", "As", "Ga", "Ga", "Ga", "Ga", "P", "P", "Ga", "Ga", "As", "As", "P", "P", "Ga", "Ga", "Si", "Si", "Ir", "Ir", "Ir", "Ir", "Si", "Si", "Ir", "Ir", "Ir", "Ir", "Si", "Si", "Ir", "Ir", "Ir", "Ir", "Si", "Si", "Ir", "Ir", "Ir", "Ir", "Si", "Si", "Ir", "Ir", "Ir", "Ir", "Si", "Si"], "cartesian_positions_angstrom": [[-2.04, 5.063, -18.274], [2.062, 5.063, -18.274], [-1.996, 7.842, -17.428], [2.018, 7.842, -17.428], [0.011, 0.786, -16.939], [0.011, 6.674, -16.791], [0.011, 4.278, -16.63], [0.011, 9.468, -16.44], [1.818, 3.413, -15.37], [-1.796, 3.413, -15.37], [-2.0, 5.795, -15.339], [2.021, 5.795, -15.34], [0.01, 10.325, -14.077], [0.011, 5.446, -14.005], [2.729, 7.42, -13.847], [-2.707, 7.421, -13.847], [0.01, 9.572, -11.802], [-2.076, 8.302, -11.722], [2.096, 8.302, -11.723], [0.01, 4.346, -11.762], [-2.006, 6.949, -9.793], [2.022, 6.949, -9.794], [0.008, 11.113, -9.855], [0.008, 5.697, -9.789], [-1.988, 8.295, -7.844], [1.999, 8.295, -7.844], [0.006, 9.701, -7.878], [0.006, 4.21, -7.858], [0.003, 0.03, -5.907], [-1.97, 6.952, -5.889], [0.003, 5.617, -5.885], [1.976, 6.952, -5.889], [0.0, 9.732, -3.931], [-1.965, 8.293, -3.931], [0.0, 4.171, -3.931], [1.965, 8.293, -3.931], [0.0, 0.049, -1.965], [-1.965, 6.951, -1.965], [0.0, 5.61, -1.965], [1.965, 6.951, -1.965], [0.0, 9.732, 0.0], [-1.965, 8.293, 0.0], [0.0, 4.171, 0.0], [1.965, 8.293, 0.0], [0.0, 0.049, 1.965], [-1.965, 6.951, 1.965], [0.0, 5.61, 1.965], [1.965, 6.951, 1.965], [0.0, 9.732, 3.931], [-1.965, 8.293, 3.931], [0.0, 4.171, 3.931], [1.965, 8.293, 3.931], [-0.002, 0.044, 5.899], [-1.968, 6.953, 5.885], [-0.002, 5.605, 5.899], [1.963, 6.953, 5.885], [-0.004, 4.18, 7.87], [-0.004, 9.741, 7.87], [-1.969, 8.299, 7.838], [1.961, 8.299, 7.838], [-0.007, 5.612, 9.846], [-0.007, 11.173, 9.846], [1.959, 6.955, 9.788], [-1.972, 6.955, 9.788], [-1.972, 8.325, 11.699], [1.958, 8.325, 11.699], [-0.008, 4.211, 11.836], [-0.008, 9.772, 11.836], [-1.992, 7.113, 13.751], [1.939, 7.113, 13.751], [-0.018, 11.108, 13.914], [-0.018, 5.549, 13.912], [1.946, 3.077, 15.379], [-1.984, 3.077, 15.379], [1.95, 5.419, 15.527], [-1.98, 5.42, 15.527], [-0.018, 3.724, 16.611], [-0.018, 9.288, 16.61], [-0.017, 0.583, 16.896], [-0.017, 6.142, 16.892], [-1.982, 7.544, 17.5], [1.946, 7.544, 17.5], [-1.982, 4.709, 18.319], [1.946, 4.709, 18.319], [-0.018, 3.369, 19.045], [-0.018, 8.925, 19.038], [-0.018, 0.944, 19.261], [-0.018, 6.502, 19.253], [-1.979, 8.276, 20.378], [1.943, 8.276, 20.378], [-1.982, 5.832, 20.593], [1.945, 5.832, 20.593], [-0.018, 4.44, 21.302], [-0.018, 9.998, 21.305], [-0.018, 1.65, 22.066], [-0.018, 7.212, 22.064], [1.948, 3.051, 22.799], [-1.984, 3.051, 22.799], [-1.981, 5.502, 23.015], [1.945, 5.502, 23.015], [-0.018, 3.658, 24.108], [-0.018, 9.321, 24.08], [-0.018, 0.622, 24.322], [-0.018, 6.103, 24.327]]}}, {"contact_face": "(001)", "contact_strains_percent": [5.3, -1.3], "area_angstrom2": 65.6, "formula": "As21Ga42Ir55P21Si27", "electron_barrier_eV": 0.82, "hole_barrier_eV": 0.99, "interface_energy_J_per_m2": 0.79, "rough_electron_barriers_at_the_semiconductors_upper_and_lower_faces_from_the_field_in_its_middle_eV": [0.7, 0.94], "k_mesh": [4, 4, 1], "largest_force_eV_per_angstrom": 0.084, "relaxation_settled": true, "thickest_mixed_layer_angstrom": 0.3, "contact_atoms": 82, "contact_atoms_over_3.6_angstrom_from_the_semiconductors": 57, "structure_from_the_learned_potential": {"lattice_angstrom": [[3.93, 5.561, 0.0], [-7.861, 5.561, 0.0], [1.891, -0.81, 44.739]], "species": ["Ir", "Ir", "Ir", "Si", "Si", "Si", "Ir", "Ir", "Ir", "Ir", "Ir", "Si", "Si", "Si", "Ir", "Ir", "Ir", "Ir", "P", "Ir", "Ga", "P", "P", "Ga", "Ga", "Ga", "As", "Ga", "Ga", "As", "As", "P", "P", "P", "Ga", "Ga", "Ga", "Ga", "Ga", "Ga", "As", "As", "As", "Ga", "P", "Ga", "P", "Ga", "P", "As", "Ga", "As", "Ga", "As", "Ga", "Ga", "P", "Ga", "P", "Ga", "P", "As", "Ga", "As", "Ga", "As", "Ga", "Ga", "P", "Ga", "P", "Ga", "P", "As", "Ga", "As", "Ga", "As", "Ga", "Ga", "P", "Ga", "P", "Ga", "P", "As", "As", "As", "Ga", "Ga", "Ga", "Ga", "P", "Ga", "Ga", "P", "P", "As", "Ga", "Ga", "As", "As", "Ga", "Ir", "Ir", "Ir", "Ir", "Ir", "Si", "Si", "Si", "Ir", "Ir", "Ir", "Ir", "Si", "Si", "Si", "Ir", "Ir", "Ir", "Ir", "Ir", "Ir", "Si", "Si", "Si", "Ir", "Ir", "Ir", "Ir", "Ir", "Ir", "Si", "Si", "Si", "Ir", "Ir", "Ir", "Ir", "Ir", "Ir", "Si", "Si", "Si", "Ir", "Ir", "Ir", "Ir", "Ir", "Ir", "Si", "Si", "Si", "Ir", "Ir", "Ir", "Ir", "Ir", "Ir", "Si", "Si", "Si", "Ir", "Ir", "Ir"], "cartesian_positions_angstrom": [[0.6, 4.668, -18.436], [-0.732, 8.444, -18.357], [-5.865, 6.543, -18.308], [-3.573, 7.353, -18.046], [-2.302, 3.623, -18.05], [2.884, 5.536, -18.015], [-0.301, 2.226, -17.336], [-2.998, 9.733, -17.267], [-1.697, 5.928, -17.227], [-5.704, 8.86, -16.661], [-4.383, 4.94, -16.462], [0.081, 4.485, -16.139], [-1.209, 8.282, -16.044], [-6.313, 6.22, -15.986], [-2.078, 3.583, -15.588], [-3.41, 7.526, -15.556], [3.145, 5.692, -15.427], [0.284, 6.679, -15.162], [-4.817, 9.049, -14.578], [1.124, 2.213, -14.314], [-3.485, 5.165, -14.176], [-1.782, 1.844, -14.094], [-1.775, 7.066, -13.893], [-0.758, 4.85, -13.809], [-7.484, 5.774, -13.208], [-6.012, 8.2, -11.953], [-3.873, 4.243, -11.905], [-1.842, 8.314, -11.832], [-1.969, 2.661, -11.772], [-0.039, 4.149, -11.655], [-3.914, 9.6, -11.632], [-5.895, 6.953, -9.888], [-1.952, 6.993, -9.844], [1.961, 6.898, -9.811], [-3.912, 5.637, -9.894], [-0.036, 5.642, -9.746], [-3.908, 11.146, -9.736], [-5.891, 8.284, -7.886], [-1.97, 2.73, -7.869], [-1.946, 8.312, -7.856], [-3.916, 4.193, -7.912], [-0.001, 4.149, -7.845], [-3.925, 9.714, -7.802], [-3.923, 5.603, -5.909], [-1.956, 6.95, -5.904], [-0.003, 0.06, -5.869], [-5.892, 6.947, -5.912], [0.003, 5.602, -5.886], [1.958, 6.953, -5.901], [-3.93, 4.171, -3.931], [-1.965, 8.293, -3.931], [-3.93, 9.732, -3.931], [-5.896, 8.293, -3.931], [0.0, 4.171, -3.931], [-1.965, 2.732, -3.931], [-3.93, 5.61, -1.965], [-1.965, 6.951, -1.965], [0.0, 0.049, -1.965], [-5.896, 6.951, -1.965], [0.0, 5.61, -1.965], [1.965, 6.951, -1.965], [-3.93, 4.171, 0.0], [-1.965, 8.293, 0.0], [-3.93, 9.732, 0.0], [-5.896, 8.293, 0.0], [0.0, 4.171, 0.0], [-1.965, 2.732, 0.0], [-3.93, 5.61, 1.965], [-1.965, 6.951, 1.965], [0.0, 0.049, 1.965], [-5.896, 6.951, 1.965], [0.0, 5.61, 1.965], [1.965, 6.951, 1.965], [-3.93, 4.171, 3.931], [-1.965, 8.293, 3.931], [-3.93, 9.732, 3.931], [-5.896, 8.293, 3.931], [0.0, 4.171, 3.931], [-1.965, 2.732, 3.931], [-3.947, 5.591, 5.895], [-1.974, 6.918, 5.867], [-0.002, 0.048, 5.885], [-5.902, 6.95, 5.915], [0.005, 5.606, 5.9], [1.967, 6.957, 5.9], [-3.921, 9.678, 7.828], [-3.964, 4.152, 7.869], [0.017, 4.177, 7.906], [-1.968, 2.779, 7.829], [-1.96, 8.255, 7.802], [-5.91, 8.292, 7.886], [-3.892, 11.185, 9.686], [-2.027, 6.841, 9.696], [-4.058, 5.61, 9.813], [0.003, 5.645, 9.85], [2.009, 6.95, 9.749], [-5.938, 7.026, 9.894], [-4.434, 4.262, 11.818], [-1.852, 7.783, 11.804], [-1.439, 2.246, 11.857], [-3.928, 10.306, 12.025], [-0.372, 5.015, 12.286], [-5.92, 7.374, 12.337], [-2.405, 4.122, 13.161], [-3.651, 8.253, 13.35], [-6.07, 5.153, 13.577], [2.864, 6.176, 13.713], [0.186, 3.096, 13.718], [-3.863, 5.904, 13.886], [0.868, 7.51, 13.956], [2.296, 3.906, 14.001], [-1.304, 6.629, 13.992], [-4.268, 3.637, 15.225], [-5.5, 7.308, 15.251], [0.835, 5.36, 15.326], [-1.379, 4.507, 15.474], [-2.556, 8.436, 15.515], [0.208, 0.95, 15.644], [-1.92, 2.23, 16.105], [-4.56, 9.757, 16.16], [-3.182, 6.049, 16.168], [-5.995, 5.058, 16.888], [0.56, 3.155, 16.928], [-0.72, 6.955, 16.919], [-3.988, 3.668, 17.641], [-5.295, 7.389, 17.66], [1.23, 5.515, 17.673], [-2.996, 8.215, 17.92], [-0.392, 0.757, 17.964], [-1.681, 4.468, 17.908], [-4.004, 5.747, 18.916], [2.53, 3.893, 18.964], [1.225, 7.597, 18.954], [-2.986, 10.28, 19.196], [-0.376, 2.859, 19.2], [-1.684, 6.568, 19.183], [-1.051, 8.884, 19.919], [-6.286, 7.019, 19.922], [0.25, 5.171, 19.926], [-3.695, 7.935, 20.666], [2.85, 6.091, 20.686], [-2.388, 4.238, 20.67], [-4.318, 5.637, 21.382], [2.227, 3.779, 21.389], [0.91, 7.493, 21.385], [-2.704, 10.379, 21.618], [-0.085, 2.964, 21.624], [-1.4, 6.669, 21.625], [-4.316, 3.558, 22.705], [-5.622, 7.26, 22.707], [0.929, 5.41, 22.707], [-2.703, 8.294, 22.936], [-0.077, 0.887, 22.957], [-1.389, 4.586, 22.95], [-3.325, 5.991, 23.659], [-4.612, 9.704, 23.644], [-2.013, 2.277, 23.656], [-5.969, 5.047, 24.422], [0.555, 3.212, 24.395], [-0.73, 6.899, 24.411], [-4.041, 3.672, 25.144], [-5.348, 7.331, 25.136], [1.185, 5.527, 25.179], [-3.002, 8.177, 25.403], [-0.396, 0.778, 25.386], [-1.692, 4.473, 25.391]]}, "structure_relaxed_in_r2scan": {"lattice_angstrom": [[3.93, 5.561, 0.0], [-7.861, 5.561, 0.0], [1.964, -0.814, 44.767]], "species": ["Ir", "Ir", "Ir", "Si", "Si", "Si", "Ir", "Ir", "Ir", "Ir", "Ir", "Si", "Si", "Si", "Ir", "Ir", "Ir", "Ir", "P", "Ir", "Ga", "P", "P", "Ga", "Ga", "Ga", "As", "Ga", "Ga", "As", "As", "P", "P", "P", "Ga", "Ga", "Ga", "Ga", "Ga", "Ga", "As", "As", "As", "Ga", "P", "Ga", "P", "Ga", "P", "As", "Ga", "As", "Ga", "As", "Ga", "Ga", "P", "Ga", "P", "Ga", "P", "As", "Ga", "As", "Ga", "As", "Ga", "Ga", "P", "Ga", "P", "Ga", "P", "As", "Ga", "As", "Ga", "As", "Ga", "Ga", "P", "Ga", "P", "Ga", "P", "As", "As", "As", "Ga", "Ga", "Ga", "Ga", "P", "Ga", "Ga", "P", "P", "As", "Ga", "Ga", "As", "As", "Ga", "Ir", "Ir", "Ir", "Ir", "Ir", "Si", "Si", "Si", "Ir", "Ir", "Ir", "Ir", "Si", "Si", "Si", "Ir", "Ir", "Ir", "Ir", "Ir", "Ir", "Si", "Si", "Si", "Ir", "Ir", "Ir", "Ir", "Ir", "Ir", "Si", "Si", "Si", "Ir", "Ir", "Ir", "Ir", "Ir", "Ir", "Si", "Si", "Si", "Ir", "Ir", "Ir", "Ir", "Ir", "Ir", "Si", "Si", "Si", "Ir", "Ir", "Ir", "Ir", "Ir", "Ir", "Si", "Si", "Si", "Ir", "Ir", "Ir"], "cartesian_positions_angstrom": [[0.541, 4.671, -18.457], [-0.788, 8.46, -18.393], [-5.884, 6.562, -18.31], [-3.625, 7.374, -18.036], [-2.385, 3.626, -18.032], [2.806, 5.537, -18.009], [-0.378, 2.22, -17.388], [-3.035, 9.746, -17.271], [-1.74, 5.961, -17.292], [-5.761, 8.894, -16.635], [-4.416, 4.96, -16.451], [0.049, 4.557, -16.164], [-1.197, 8.283, -16.081], [-6.372, 6.258, -16.034], [-2.067, 3.632, -15.588], [-3.384, 7.563, -15.516], [3.113, 5.698, -15.431], [0.32, 6.729, -15.169], [-4.839, 9.048, -14.581], [1.147, 2.143, -14.264], [-3.47, 5.209, -14.193], [-1.745, 1.897, -14.105], [-1.74, 7.099, -13.872], [-0.789, 4.918, -13.795], [-7.497, 5.702, -13.213], [-5.994, 8.168, -11.925], [-3.849, 4.256, -11.916], [-1.814, 8.321, -11.816], [-1.939, 2.66, -11.776], [-0.012, 4.152, -11.676], [-3.904, 9.574, -11.597], [-5.877, 6.933, -9.858], [-1.923, 6.991, -9.831], [1.983, 6.903, -9.805], [-3.882, 5.632, -9.898], [-0.007, 5.632, -9.77], [-3.894, 11.141, -9.726], [-5.882, 8.277, -7.882], [-1.954, 2.726, -7.869], [-1.932, 8.308, -7.857], [-3.899, 4.192, -7.908], [0.015, 4.155, -7.849], [-3.915, 9.714, -7.79], [-3.915, 5.603, -5.914], [-1.948, 6.953, -5.898], [0.004, 0.061, -5.87], [-5.884, 6.949, -5.902], [0.009, 5.602, -5.893], [1.966, 6.956, -5.892], [-3.93, 4.171, -3.931], [-1.965, 8.293, -3.931], [-3.93, 9.732, -3.931], [-5.896, 8.293, -3.931], [0.0, 4.171, -3.931], [-1.965, 2.732, -3.931], [-3.93, 5.61, -1.965], [-1.965, 6.951, -1.965], [0.0, 0.049, -1.965], [-5.896, 6.951, -1.965], [0.0, 5.61, -1.965], [1.965, 6.951, -1.965], [-3.93, 4.171, 0.0], [-1.965, 8.293, 0.0], [-3.93, 9.732, 0.0], [-5.896, 8.293, 0.0], [0.0, 4.171, 0.0], [-1.965, 2.732, 0.0], [-3.93, 5.61, 1.965], [-1.965, 6.951, 1.965], [0.0, 0.049, 1.965], [-5.896, 6.951, 1.965], [0.0, 5.61, 1.965], [1.965, 6.951, 1.965], [-3.93, 4.171, 3.931], [-1.965, 8.293, 3.931], [-3.93, 9.732, 3.931], [-5.896, 8.293, 3.931], [0.0, 4.171, 3.931], [-1.965, 2.732, 3.931], [-3.952, 5.592, 5.901], [-1.979, 6.926, 5.865], [-0.006, 0.05, 5.887], [-5.904, 6.953, 5.909], [-0.004, 5.612, 5.901], [1.961, 6.961, 5.896], [-3.923, 9.681, 7.815], [-3.968, 4.162, 7.873], [0.005, 4.171, 7.885], [-1.98, 2.77, 7.832], [-1.961, 8.256, 7.804], [-5.915, 8.3, 7.872], [-3.888, 11.19, 9.67], [-2.022, 6.83, 9.68], [-4.073, 5.636, 9.814], [0.002, 5.623, 9.838], [2.003, 6.937, 9.74], [-5.96, 7.044, 9.872], [-4.474, 4.296, 11.813], [-1.827, 7.792, 11.781], [-1.482, 2.236, 11.864], [-3.946, 10.245, 11.97], [-0.434, 4.981, 12.251], [-5.974, 7.382, 12.342], [-2.451, 4.114, 13.159], [-3.682, 8.186, 13.292], [-6.117, 5.171, 13.565], [2.89, 6.154, 13.636], [0.168, 3.144, 13.749], [-3.902, 5.88, 13.934], [0.862, 7.5, 13.963], [2.316, 3.9, 14.032], [-1.314, 6.623, 13.977], [-4.298, 3.622, 15.228], [-5.508, 7.33, 15.27], [0.877, 5.412, 15.328], [-1.335, 4.593, 15.51], [-2.588, 8.4, 15.507], [0.204, 0.941, 15.63], [-1.837, 2.296, 16.018], [-4.572, 9.776, 16.185], [-3.22, 6.031, 16.177], [-5.965, 5.082, 16.894], [0.634, 3.209, 16.958], [-0.709, 6.956, 16.96], [-3.968, 3.677, 17.638], [-5.276, 7.392, 17.68], [1.264, 5.546, 17.688], [-2.981, 8.233, 17.914], [-0.356, 0.798, 17.962], [-1.669, 4.471, 17.92], [-4.0, 5.744, 18.942], [2.533, 3.902, 18.983], [1.211, 7.6, 18.966], [-3.005, 10.291, 19.22], [-0.406, 2.858, 19.233], [-1.706, 6.565, 19.212], [-1.054, 8.888, 19.918], [-6.275, 7.036, 19.934], [0.256, 5.177, 19.931], [-3.671, 7.953, 20.697], [2.872, 6.101, 20.708], [-2.368, 4.248, 20.699], [-4.325, 5.642, 21.386], [2.222, 3.784, 21.395], [0.902, 7.501, 21.39], [-2.694, 10.385, 21.632], [-0.076, 2.976, 21.636], [-1.388, 6.684, 21.636], [-4.305, 3.574, 22.714], [-5.618, 7.272, 22.721], [0.94, 5.428, 22.714], [-2.672, 8.318, 22.969], [-0.044, 0.901, 22.98], [-1.352, 4.61, 22.97], [-3.323, 6.006, 23.664], [-4.614, 9.726, 23.649], [-1.988, 2.284, 23.654], [-5.944, 5.08, 24.458], [0.581, 3.216, 24.415], [-0.712, 6.903, 24.424], [-4.01, 3.688, 25.135], [-5.266, 7.353, 25.126], [1.233, 5.546, 25.166], [-2.944, 8.2, 25.416], [-0.37, 0.795, 25.396], [-1.671, 4.479, 25.363]]}}], "notes_on_the_results": {"notes": ["the search could add or remove atoms at the chemical potentials given, as if from a reservoir, and the interface energy includes what that gained; had the two crystals been their only source, with pure elements left over or the alloy's proportions shifted, the same cells would give 0.80 J/m², or less if those elements reacted in turn"]}, "run_times": ["structure search with the learned potential PET-MAD, 3 runs (102 to 166 atoms): 820 to 1,146 s each on 16 vCPUs (AMD EPYC).", "r²SCAN relaxation in our DFT code, 2 runs (104 to 166 atoms): 117 to 306 s each on 16 vCPUs (AMD EPYC).", "r²SCAN single point in our DFT code (104 atoms): 428 s on 16 vCPUs (AMD EPYC).", "r²SCAN single point in our DFT code (166 atoms): 157 s on 60 vCPUs (AMD EPYC)."]}